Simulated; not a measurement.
{"formula": "Tl2Nb6VCl18", "space_group": "R-3", "property": "lattice thermal conductivity", "of": {"temperature_K": 600}, "method": {"name": "the phonons' Boltzmann equation with three-phonon, four-phonon and isotope scattering but none by spins, and wave-like tunnelling between branches, on forces from r²SCAN+U", "program": "The DFT code, phono3py 4.13 and FourPhonon 1.3, with our own scripts for the force constants", "known_error": "In our test of r²SCAN near 300 K on 7 crystals with such strongly damped phonons, it was typically a factor of 1.4 from the measured value, and mostly too low. None of those was a metal or a magnet, or held hydrogen."}, "notes": ["The conductivity is a mean over directions, for the perfect lattice as it is at 0 K, whether or not that survives to this temperature.", "The force constants were fitted to the forces in 52 randomly displaced supercells, with Born charges found by perturbation theory with PBEsol+U, on the crystal as relaxed in that, with a U of 2.4 eV on V.", "The forces are those of the ferromagnetic state that was calculated, at 0 K. Heat that the spins carry is left out, and so is their scattering of phonons. That scattering would lower the lattice's part, above all where the spins are disordered. In our test at 300 K, MnF₂, MnO and MnTe, and NiO and Fe₂O₃ with a U, came out at 0.7 to 1.4 times their measured conductivities, but Cr₂O₃ at 3.4 times.", "The strongest bonds set the cubic forces' share, which says little of a loosely held atom.", "The carriers' medians are weighted by the heat that each mode carries, and that of the free path needn't be the product of the other two. These medians follow whichever modes still carry the heat, so more scattering can raise them.", "Branches are counted from the lowest at each wavevector.", "The phonons' mesh has 225 wavevectors, and a listed mode's share of the heat is that of all its equivalent wavevectors together. The modes nearest Γ also stand for the longer waves that the mesh misses, so their shares, and those of the lowest frequencies, depend on the mesh. The four-phonon rates are sampled at random, so the lifetime and share of a mode that is scattered mostly that way can be far off.", "Tunnelling between branches is in the conductivity, and is left out of the shares of the heat and of the medians.", "The heat capacity and the diffusivity too are the vibrations' alone.", "Wavevectors q are in the reciprocal axes of the conventional cell.", "The vibrations are calculated without spin–orbit coupling, which can shift them with such heavy atoms.", "The remaining notes are on the crystal's structure and ground state.", "In our tests on five chlorides and bromides, the gap in r²SCAN with a U was up to 1.5 eV too narrow.", "r²SCAN+U can choose the wrong magnetic order, or give one to a crystal that really has none."], "caution": "Some of these results are doubtful; see the notes after them.", "structure": {"cell": {"a": 9.202, "c": 25.345}, "sites": [["Tl", "6c", 0, 0, 0.278], ["Nb", "18f", 0.0439, 0.2016, 0.547], ["V", "3a", 0, 0, 0], ["Cl", "18f", 0.029, 0.2409, 0.9419], ["Cl", "18f", 0.0482, 0.2442, 0.1675], ["Cl", "18f", 0.0508, 0.2364, 0.389]], "relaxed_in": "r²SCAN+U (U = 1 eV on V)", "starting_structure": "a measured one from the Crystallography Open Database"}, "values": {"conductivity_W_per_m_K": 0.31, "conductivity_by_axis_W_per_m_K": {"a": 0.28, "b": 0.28, "c": 0.35}, "isotopically_pure_conductivity_W_per_m_K": 0.31, "conductivity_in_100_nm_grains_W_per_m_K": 0.3, "conductivity_by_axis_within_one_100_nm_grain_W_per_m_K": {"a": 0.28, "b": 0.28, "c": 0.34}, "frequency_below_which_heat_is_carried_in_100_nm_grains_cm-1": {"50%": 68, "90%": 230}, "percent_of_heat_by_the_lowest_three_branches_in_100_nm_grains": 27, "lattice_thermal_diffusivity_mm2_per_s": 0.17, "isochoric_heat_capacity_MJ_per_m3_K": 1.77, "heat_carriers": {"median_free_path_nm": 0.74, "median_speed_km_per_s": 0.88, "median_lifetime_ps": 1.0, "percent_of_heat_capacity_that_carries_half_the_heat": 4.1}, "frequency_below_which_heat_is_carried_cm-1": {"50%": 62, "90%": 229}, "percent_of_heat_by_frequency_cm-1": {"0 to 50": 44, "50 to 100": 11, "100 to 150": 16, "150 to 200": 14, "200 to 250": 8, "250 to 300": 2, "300 to 350": 4, "over 350": 2}, "percent_of_heat_by_branch": {"1": 12, "2": 7, "3": 11, "4": 0, "5": 4, "6": 1, "7 to 81": 64}, "modes_that_carry_the_most_heat": [{"branch": 3, "at": "q = (0, 0, 1/3)", "equivalent_wavevectors": 2, "frequency_cm-1": 17, "speed_km_per_s": 3.6, "lifetime_ps": 12, "percent_of_heat": 9.4}, {"branch": 1, "at": "q = (0, 0, 1/3)", "equivalent_wavevectors": 2, "frequency_cm-1": 9, "speed_km_per_s": 2.0, "lifetime_ps": 15, "percent_of_heat": 3.6}, {"branch": 2, "at": "q = (0, 0, 1/3)", "equivalent_wavevectors": 2, "frequency_cm-1": 9, "speed_km_per_s": 2.0, "lifetime_ps": 15, "percent_of_heat": 3.6}, {"branch": 1, "at": "q = (1/5, 0, 0)", "equivalent_wavevectors": 6, "frequency_cm-1": 14, "speed_km_per_s": 1.2, "lifetime_ps": 5.0, "percent_of_heat": 3.0}, {"branch": 1, "at": "q = (0, 1/5, 1/3)", "equivalent_wavevectors": 6, "frequency_cm-1": 16, "speed_km_per_s": 1.3, "lifetime_ps": 5.9, "percent_of_heat": 2.9}, {"branch": 5, "at": "q = (0, 0, 2/3)", "equivalent_wavevectors": 2, "frequency_cm-1": 31, "speed_km_per_s": 2.5, "lifetime_ps": 5.5, "percent_of_heat": 2.1}, {"branch": 2, "at": "q = (0, 1/5, 1/3)", "equivalent_wavevectors": 6, "frequency_cm-1": 18, "speed_km_per_s": 1.5, "lifetime_ps": 2.4, "percent_of_heat": 1.7}, {"branch": 1, "at": "q = (1/5, 0, 1/3)", "equivalent_wavevectors": 6, "frequency_cm-1": 16, "speed_km_per_s": 1.0, "lifetime_ps": 4.6, "percent_of_heat": 1.5}], "heat_capacity_weighted_anharmonic_linewidth_percent_of_frequency": 7.3, "that_linewidth_without_four_phonon_scattering_percent": 3.8, "cubic_forces_at_classical_thermal_displacements_percent_of_harmonic": 22, "four_phonon_percent_of_heat_carrying_phonons_scattering": 33, "tunnelling_percent_of_conductivity": 68}, "ground_state": {"method": "r²SCAN+U", "program": "dft", "energy_above_hull_meV_per_atom": 2, "magnetic_order": "ferromagnetic", "kind_of_order_is_decided_in_this_method": false}, "notes_on_the_results": {"notes": ["The conductivity would be 24% higher without four-phonon scattering, and unchanged in the relaxation-time approximation.", "The grains' walls are taken to scatter every phonon. The conductivity in grains includes 0.21 W/(m K) of tunnelling, which was calculated again with the walls' scattering added to the modes' widths. The values by axis within one grain include tunnelling.", "Tunnelling isn't calculated again for the mean values without four-phonon scattering and with one isotope of each element, but is held at 0.21 W/(m K).", "By the fitted force constants, the lowest optical mode at Γ is 26 cm⁻¹, moving the atoms mostly perpendicular to c, with 99% of its kinetic energy on Tl; and the lowest mode of the waves that double the cell, at q = (1/2, 0, 1/2), is 20 cm⁻¹, moving the atoms mostly perpendicular to c, with 91% of its kinetic energy on Tl. Under 40 cm⁻¹ the fit can be off by tens of cm⁻¹, and can hide a weak instability. A mode can be low because its atoms are heavy, so these shares needn't show which atom is held most loosely.", "At 600 K its phonons are strongly damped. Heat then also shifts their frequencies, which is left out, and can change the value by a third or more.", "A separate calculation of its harmonic spectrum, by frozen waves, found no imaginary mode at its own wavevectors.", "The remaining notes are on the crystal's structure and ground state.", "The magnetic order is undecided, since the lowest states are too close to rank with confidence. The spins lie 9.2 Å or more apart and hardly couple, so they would be paramagnetic at all but the lowest temperatures."]}, "run_times": {"this_property": ["Drawing of randomly displaced supercells: 3 s on 4 vCPUs (Intel Xeon).", "r²SCAN+U single point, 56 runs (spin-polarised): from 38 s (81 atoms, 4 k-points) to 5.3 min (135 atoms, 4 k-points) on 16 vCPUs (Intel Xeon), summing to 1.9 h.", "PBEsol+U single point (27 atoms, 16 k-points, spin-polarised): 26 s on 4 vCPUs (Intel Xeon).", "PBEsol+U single point (27 atoms, 4×4×4 k-mesh, spin-polarised): 19 s on 16 vCPUs (Intel Xeon).", "PBEsol+U relaxation, 2 runs (27 atoms, spin-polarised): 18 s (4×4×4 k-mesh, 2 steps) and 33 s (50 k-points, 7 steps) on 16 vCPUs (Intel Xeon).", "PBEsol+U single point with band energies, 2 runs (27 atoms, 4×4×4 k-mesh, spin-polarised): 26 s (bands at 18 k-points) and 44 s (bands at 41 k-points) on 16 vCPUs (Intel Xeon).", "PBEsol+U DFPT permittivity and Born charges with their ground state (27 atoms, 50 k-points, further k-points of its own for the field's response, spin-polarised): 3.1 min on 16 vCPUs (Intel Xeon).", "phono3py and FourPhonon, phonon Boltzmann transport with three-phonon scattering and randomly sampled four-phonon processes, after a fit of force constants to given forces (27 atoms, 225 three-phonon q-points): 5.3 min on 16 vCPUs (AMD EPYC).", "Together these used 33 vCPU-hours."]}}